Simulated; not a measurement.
{"formula": "ZnInGaO4", "space_group": "R3m", "property": "point defect", "of": {"defect": "Mn on Ga's site"}, "method": {"name": "DD-RSH-CAM supercell at one k-point, with the atoms relaxed from where r²SCAN left them after a search in PBEsol, and corrected for its size, with r²SCAN's changes of energy in a larger supercell of 175 atoms", "program": "VASP 6.6.1, with our DFT code for the band gap and the permittivities, and pydefect 0.10.1 for the correction", "known_error": "Only four levels of V to Ni in semiconductors were checked, which were 0.5 eV from measured ones on average and up to 1.2; those tests had no larger supercell and no relaxation in the hybrid. This method failed a later check on 3d metals on a host atom's site, though it would have passed without the cases in Ge. It missed 4 of 13 measured levels, and we allowed at most a fifth. With each missed one put at a band edge, it was off by 27% of the gap on average, and a guess of mid-gap by 28%. That leaves out 32 more, which it hadn't settled or hadn't been run for. Of the 8 in hosts other than Ge it missed 1, and was off by 19%, against that guess's 23%."}, "notes": ["Charges from +4 to 0 were calculated, in a supercell of 63 atoms whose images lie 9.9 Å apart. There, at one mean-value k-point, away from Γ, VASP relaxed 29 defect structures with PBEsol, and then, with r²SCAN, the best at each charge that the defect held. A relaxation stops, often at its first step in the second functional, once it is predicted to gain under 4 meV more in the first or 8 meV in the second, and that gain is counted. One that runs out of steps may have up to 50 meV left. The size correction (after Kumagai and Oba) uses a static permittivity of 9.4 to 13.0 by axis.", "Only the nearest neighbours are listed, so longer bonds may be left out.", "In our tests on nine oxides of Zn, Cd or main-group metals, DD-RSH-CAM's gap was always wider than the measured one, by 0.7 eV on average. So this gap may be too wide, and levels may lie nearer one edge or both than is given.", "The remaining notes are on the crystal's structure and ground state.", "The gap of an oxide of Zn, Cd, In or tetravalent Sn in r²SCAN is often half the real one."], "caution": "Some of these results are doubtful; see the notes after them.", "structure": {"cell": {"a": 3.311, "c": 25.764}, "sites": [["Zn", "3a", 0, 0, 0], ["In", "3a", 0, 0, 0.2157], ["Ga", "3a", 0, 0, 0.4316], ["O", "3a", 0, 0, 0.0977], ["O", "3a", 0, 0, 0.3553], ["O", "3a", 0, 0, 0.5074], ["O", "3a", 0, 0, 0.9235]], "relaxed_in": "r²SCAN", "starting_structure": "a calculated one from the Materials Project"}, "values": {"host_band_gap_eV": 4.47, "stable_charges": null, "transition_levels": [{"charges": "+4/0", "above_valence_band_eV": null, "below_conduction_band_eV": null}]}, "ground_state": {"method": "r²SCAN", "program": "our DFT code", "energy_above_hull_meV_per_atom": 22, "magnetic_order": "none"}, "notes_on_the_results": {"notes": ["VASP then relaxed the perfect cell and five of the defect's structures in DD-RSH-CAM, on the same lattice. The perfect cell's atoms moved by up to 0.02 Å, which gained 0.05 eV, and the defect's structures were given the same moves beforehand. The valence-band top is the perfect cell's highest level, moved by r²SCAN's step from its k-point to the true top. The gap of 4.47 eV is DD-RSH-CAM's by our DFT code on r²SCAN's structure, plus the 0.05 eV by which relaxing widened it at the cell's k-point. DD-RSH-CAM's share of exact exchange falls from 100% at short range to 24% at long range, which is the inverse of the crystal's electronic permittivity, and is half way between at 0.3 Å.", "With r²SCAN, VASP also relaxed the states that are stable or nearly so in a larger supercell, of 175 atoms whose images lie 12.8 Å apart, and corrected them likewise. That changed their energies by +0.05 eV at +2, +0.05 eV at +1 and +0.01 eV at 0. DD-RSH-CAM wasn't run in that cell, and its energies at those charges are given the same changes.", "As the Fermi level rises through the gap, the defect's charge seems to go from +4 to 0. (+4/0) isn't settled: at a charge of +3, a further electron may well be held like the one before it, but this method can't show by how much. Whatever that state's energy, the charges +4 and +2 cross 1.88 eV above the valence-band top and 2.59 eV below the conduction-band bottom. The charge of 0 may not be stable at all, since the state at a charge of +3 may lie lower. No negative state was found to be stable in the gap.", "Counting from the valence-band top, the study from r²SCAN's energies, in HSE06's gap of 3.0 eV, has (+2/+1) at 0.40 eV; (+1/0) at 1.04 eV. That puts (+2/+1) 2.61 eV and (+1/0) 1.97 eV below HSE06's conduction-band bottom.", "At a charge of +4, with four unpaired electrons and 51% of the atoms' spin on one Mn, it has 5 O at 1.81 to 1.98 Å, where Ga had 5 O at 1.91 to 1.96 Å. At a charge of 0, with four unpaired electrons and 95% of the atoms' spin on one Mn, it has 5 O at 1.90 to 1.98 Å, where Ga had 5 O at 1.91 to 1.96 Å.", "The defect's own relaxation in DD-RSH-CAM gained 2.99 eV at +4, 0.07 eV at +2, 0.02 eV at +1 and 0.01 eV at 0.", "Where Mn has a partly filled d or f shell, its levels are less sure, since its starting structures and spins come from semilocal functionals, and a hybrid too can misplace such a shell. No run was made at a negative charge, since the search stops where PBEsol shows no level of the defect's own for more electrons, so such a state isn't ruled out.", "These further numbers aren't settled. By DD-RSH-CAM's own states, at +4, +2, +1 and 0, (+4/0) lies 1.06 eV above the valence-band top.", "The functionals r²SCAN and HSE06 agree that this defect can turn positive (a donor level), but not on its charges: in r²SCAN it is stable at a charge of +2, +1 and 0; in HSE06 at +1 and 0. A level counts here however deep it is, and needn't dope the crystal. Further charges may be stable in each. The defect has no settled list of charges in DD-RSH-CAM. The one level that can be compared is (+1/0): r²SCAN and HSE06 put it 35% and 13% of the way up their gaps, and differ by 22% of the gap. Levels that aren't settled in DD-RSH-CAM are left out of this comparison, and the functionals may differ more on those. These results aren't independent: each hybrid starts from r²SCAN's structures and spins and tries no other charge, and r²SCAN takes HSE06's band edges.", "Across a series of dopants on Ga's site in this crystal, r²SCAN and HSE06 agree on the trend of the levels that both give as values. Among 9 dopants, 36 pairs of those levels have the same charges and lie at least 5% of the gap apart in some functional, and both put 36 of these pairs in the same order. That leaves out any level that one of them doesn't settle, on which they may agree less. On whether a dopant can turn positive, negative, both or neither anywhere in the gap, they agree for 14 of the 14 whose stable charges both give. DD-RSH-CAM has too few of those levels to be compared."]}, "run_times": {"this_property": ["Our DFT code, r²SCAN DFPT permittivity and Born charges with their ground state (7 atoms, 256 k-points, further k-points of its own for the field's response): 12 s on 16 vCPUs (AMD EPYC).", "Our DFT code, RPA@r²SCAN dielectric matrix at one q-point with its ground state (7 atoms, 16 k-points, 732 empty bands, 150 eV screening cutoff): 9 s on 4 vCPUs (AMD EPYC).", "Our DFT code, DD-RSH-CAM single point (7 atoms, 121 k-points): 15 s on 16 vCPUs (AMD EPYC).", "Our DFT code, DD-RSH-CAM's screened stand-in single point with band energies (7 atoms, 121 k-points, bands at 3 k-points): 36 s on 16 vCPUs (AMD EPYC).", "Our DFT code, r²SCAN single point (7 atoms, 121 k-points): 4 s on 4 vCPUs (AMD EPYC).", "Our DFT code, HSE06 single point with band energies (7 atoms, 121 k-points, bands at 3 k-points): 31 s on 16 vCPUs (AMD EPYC).", "Our DFT code, r²SCAN single point with band energies (7 atoms, 432 k-points, bands at 4 k-points): 5 s on 4 vCPUs (AMD EPYC).", "Our DFT code, r²SCAN DFPT Γ-point phonons, permittivity and Born charges with their ground state (7 atoms, 256 k-points, further k-points of its own for the field's response): 15 s on 16 vCPUs (AMD EPYC).", "pydefect, finite-size charge corrections, 32 runs: 2 to 3 s each on 4 vCPUs (Intel Xeon), summing to 66 s.", "Its runs, timed or not, include those on the perfect crystal, and the semilocal search for the defect's structures."]}}